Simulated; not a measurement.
{"material": "amorphous Si₄₃N₃₁H₂₆ at 1.986 g/cm³", "nominal_atomic_percent": {"H": 26.0, "N": 31.0, "Si": 43.0}, "how_its_cells_were_made": "Learned potentials (NEPs) cooled 6 melts of about 123 atoms (starting temperature 3300 to 3700 K) at 7.1 to 33 K/ps, at the stated density. Of several coolings of each, the amorphous one of lowest energy was annealed by the learned potential PET-MAD. The amorphous ones were 4 from NEP89 and 2 from the NEP fitted to PBEsol. VASP, in r²SCAN+rVV10 without spin, then relaxed each glass's atoms at 0 K. Springs hindered gas molecules from forming while it was hot. The density is an input. So fast a quench leaves far more dangling bonds than a real film has, and the composition may really crystallise or unmix.", "cells": 6, "density": {"method": "It's an input.", "g_per_cm3": 1.99}, "pressure": {"method": "The static pressure at that density, in r²SCAN+rVV10 by our DFT code.", "known_error": "It was within 1.5 GPa of VASP's in 19 films. It depends on the quench, and isn't a prediction of a deposited film's stress.", "gpa": -2.1}, "thermal_conductivity": {"method": "Calculated by the harmonic theory of Allen and Feldman, in r²SCAN+rVV10 without spin, by our plane-wave PAW DFT code. That relaxed each cell's atoms again at its volume, to 0.003 eV/Å, and found its force constants by perturbation theory, at 500 eV and the k-point (¼, ¼, ¼). They were interpolated to 4×4×4 wavevectors, with the long-ranged forces of the Born charges. Those forces are left out in cells 4 and 6, where the filled and empty levels at that k-point, which may be a defect's, lie within 0.5 eV, and the levels there are smeared by 0.05 eV. A mode's diffusivity sums its couplings to the others by the heat flux, and we gave that sum's delta function a Gaussian's standard deviation of 1.4 to 1.5 meV, which is four spacings of the lower half of the modes. The modes have Bose–Einstein statistics, and the structure is frozen at every temperature. Anharmonicity, the long free paths of sound waves, any electrons' heat and a film's interfaces are left out.", "known_error": "It failed its check, and can read far too low. For 17 films of silicon nitride, silicon and carbon at room temperature, it gave a median 0.7 of the measured value, and 0.4 to 1.0 for eight in ten. It told them apart no better than one constant does. Hydrogenated silicon came out at a third of the measured value, and a bulk diamond-like carbon at under a tenth. Three carbon films read 0.8 to 1.5 at room temperature, and 0.4 to 0.9 at 100 K.", "numerical_tests": "In tests on ten networks' cells, more k-points moved the value at 300 K by 1% or less, and the Born charges' forces by up to 3%. Twice the atoms raised silicon's by 11%. VASP's force constants, with our own sum, agreed within about 1% in one cell.", "cautions": ["Some of these results are doubtful; see the notes after them."], "at_300_k_w_per_m_k": 0.604, "its_standard_error_over_the_cells": 0.01, "by_cell_at_300_k_w_per_m_k": {"1": 0.645, "2": 0.617, "3": 0.6, "4": 0.585, "5": 0.579, "6": 0.6}, "thermal_diffusivity_at_300_k_mm2_per_s": 0.371, "by_temperature_w_per_m_k": {"100 K": 0.292, "150 K": 0.414, "200 K": 0.499, "250 K": 0.56, "300 K": 0.604, "400 K": 0.664, "500 K": 0.7, "600 K": 0.722}, "notes_on_the_results": {"cautions": ["In cell 3, halving or doubling the Gaussian changes the value at 100 K by 10%."]}}, "minimum_thermal_conductivity": {"method": "Cahill and Pohl's formula, for comparison, with the speeds of sound from Voigt's averages of VASP's r²SCAN+rVV10 elastic constants. For those a learned potential proposed how the ions follow a strain.", "known_error": "For 17 films, the value at 300 K was a median 0.75 of the measured one, and 0.55 to 1.5 for eight in ten. It told them apart no better than one constant does.", "longitudinal_and_transverse_speeds_km_per_s": [6.82, 4.11], "at_300_k_w_per_m_k": 1.2, "at_high_temperature_w_per_m_k": 1.4}, "thermodynamics": {"method": "Our harmonic sums over the same r²SCAN+rVV10 modes of our DFT code, at constant volume.", "known_error": "They weren't checked against measurements. They leave out anharmonicity, expansion, the glass transition and the configurational entropy.", "heat_capacity_j_per_g_k": {"100 K": 0.255, "150 K": 0.425, "200 K": 0.577, "250 K": 0.71, "300 K": 0.821, "400 K": 0.987, "500 K": 1.1, "600 K": 1.18}, "vibrational_entropy_at_300_k_j_per_k_and_mole_of_atoms": 11.8, "zero_point_energy_mev_per_atom": 130.0}, "vibrations": {"method": "Our sums over the same harmonic r²SCAN+rVV10 modes and Allen–Feldman diffusivities of our DFT code, with the cells pooled. A participation ratio is 1 where all atoms share a mode's energy equally.", "known_error": "They weren't checked against measurements. In four cells of various glasses, VASP's wavenumbers agreed within about 5 cm⁻¹ (root mean square). So small a cell describes the lowest band poorly, and overstates a localised mode's participation ratio.", "columns": ["per cent of the modes", "their mean diffusivity in mm²/s", "per cent of the conductivity at 300 K", "their mean participation ratio at Γ", "per cent of the infrared intensity at Γ, by the Born charges of cells 1, 2, 3 and 5"], "by_wavenumber_per_cm": {"0 to 200": [13.6, 0.662, 42.9, 0.29, 0.6], "200 to 400": [22.2, 0.415, 38.3, 0.38, 3.2], "400 to 600": [18.0, 0.208, 12.1, 0.27, 7.3], "600 to 800": [14.1, 0.099, 2.9, 0.15, 25.4], "800 to 1000": [18.7, 0.145, 3.4, 0.18, 46.5], "1000 to 1200": [4.0, 0.079, 0.3, 0.08, 5.8], "1200 to 1400": [0.6, 0.017, 0.0, 0.02, 1.2], "1400 to 1600": [0.1, 0.002, 0.0, 0.02, 0.5], "1600 to 1800": [0.1, 0.053, 0.0, 0.01, 2.5], "1800 to 2000": [0.1, 0.0, 0.0, 0.01, 0.0], "2000 to 2200": [3.3, 0.003, 0.0, 0.01, 3.5], "2200 to 2400": [3.5, 0.005, 0.0, 0.02, 2.4], "3200 to 3400": [0.1, 0.001, 0.0, 0.01, 0.5], "3400 to 3600": [1.4, 0.0, 0.0, 0.01, 0.7], "3600 to 3800": [0.1, 0.0, 0.0, 0.02, 0.0]}}, "dielectric_response": {"method": "Perturbation theory in r²SCAN+rVV10 by our DFT code, on a shifted 2×2×2 mesh, with the ions' part from the harmonic modes at Γ. One soft mode can dominate that part in a cell, so these are medians over cells 1, 2, 3 and 5.", "known_error": "These weren't checked against measurements, and defect levels in a quenched cell's gap can inflate them. In 16 cells the electronic constant was a median 7% above that of a method in VASP, and the static one 11%.", "electronic_dielectric_constant": 5.15, "static_dielectric_constant": 7.61, "mean_born_charges_e": {"H": -0.31, "N": -2.52, "Si": 2.0}}, "run_times": ["r²SCAN+rVV10 relaxation, perturbation theory with a field and Allen–Feldman sums in our DFT code, 4 runs (122 to 123 atoms): 1,802 to 1,834 s each on 16 vCPUs (AMD EPYC).", "r²SCAN+rVV10 relaxation, perturbation theory and Allen–Feldman sums in our DFT code, 2 runs (123 atoms): 1,423 to 1,727 s each on 16 vCPUs (AMD EPYC)."]}